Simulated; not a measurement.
{"formula": "La2Ni2In", "space_group": "P4/mbm", "property": "core-level binding energy in X-ray photoemission", "of": {"line": "In 3d5/2"}, "method": {"name": "HSE06 without the valence electrons' spin–orbit coupling, with a core electron lifted to the Fermi level on one atom in a supercell of 40 atoms, and the valence electrons relaxed (ΔSCF)", "program": "dft", "known_error": "In our tests without moments, this calculation in HSE06 put 15 measured lines of elements past Ti too low by 0.4 to 2.8 eV, so only differences between one element's crystals should be set against measurements."}, "notes": ["The energies are the calculation's own, with no measured line to set their scale. In the supercell, the DFT code's search for a lower state of the electrons was off. Satellites, vibrations and surfaces are left out.", "The remaining notes are on the crystal's structure and ground state.", "A real form can lie above another if it is made at high pressure or temperature. DFT can also misrank two forms, as r²SCAN puts rutile above anatase, and hcp Co above bcc."], "values": {"binding_energy_from_the_fermi_level_eV": 440.77, "counted_from": "the Fermi level"}, "structure": {"cell": {"a": 7.615, "c": 3.889}, "sites": [["La", "4g", 0.178, 0.678, 0], ["Ni", "4h", 0.3835, 0.8835, 0.5], ["In", "2b", 0, 0, 0.5]], "relaxed_in": "r²SCAN", "starting_structure": "a calculated one from the Materials Project"}, "ground_state": {"method": "r²SCAN", "program": "dft", "energy_above_hull_meV_per_atom": 16, "magnetic_order": "none"}, "notes_on_the_results": {"notes": ["The same calculation in plain r²SCAN gives 443.17 eV. Part of that difference is the core's own, and alike in all of the element's crystals.", "The remaining notes are on the crystal's structure and ground state.", "The crystal lies 16 meV per atom above another structure of this formula, one built by analogy with a form of Sm₂Ni₂In, in space group Cmmm."]}, "run_times": {"this_property": ["HSE06 single point (10 atoms, 108 k-points): 37 s on 16 vCPUs (AMD EPYC).", "HSE06 ΔSCF core-level binding energy from a ground state and a spin-polarised core-hole run (40 atoms, 3×3×3 k-mesh): 56 min on 32 vCPUs (AMD EPYC).", "r²SCAN single point (10 atoms, 108 k-points): 13 s on 4 vCPUs (AMD EPYC).", "r²SCAN ΔSCF core-level binding energy from a ground state and a spin-polarised core-hole run (40 atoms, 3×3×3 k-mesh): 60 s on 16 vCPUs (AMD EPYC).", "Together these used 31 vCPU-hours."]}}